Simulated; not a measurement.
{"formula": "Y3ScO4Br4", "space_group": "Amm2", "property": "band gap", "method": {"name": "HSE06, without phonons or spin–orbit coupling, but for the values that name the coupling", "program": "dft", "known_error": "In our tests on crystals other than halides to which it gave 4 to 6 eV, HSE06 missed 14 measured band gaps by 0.4 eV on average, nearly always too narrow, and 28 edges of absorption by as much, either way."}, "notes": ["HSE06's band edges were sought on its k-mesh, at points where the ground state's bands lie at or near their edges, and where its own levels pointed to a narrower gap. So a place that symmetry doesn't fix is usually taken from those bands, and is only rough.", "The change that spin–orbit coupling makes to the gap is from HSE06 made self-consistent with it.", "Coordinates of k are in the reciprocal axes of the conventional cell."], "values": {"band_gap_eV": 5.24, "gap_type": "indirect", "valence_top_at": "Γ", "conduction_bottom_at": "near k = (0.5, 0.32, 1)", "least_direct_gap_eV": 5.39, "least_direct_gap_at": "Γ", "band_gap_with_spin_orbit_eV": 5.11, "least_direct_gap_with_spin_orbit_eV": 5.26}, "structure": {"cell": {"a": 3.778, "b": 7.546, "c": 16.529}, "sites": [["Y", "2a", 0, 0, 0], ["Y", "4e", 0.5, 0.2492, 0.1412], ["Sc", "2a", 0, 0, 0.516], ["O", "2b", 0.5, 0, 0.0715], ["O", "2b", 0.5, 0, 0.5707], ["O", "4d", 0, 0.243, 0.5713], ["Br", "2a", 0, 0, 0.2386], ["Br", "2a", 0, 0, 0.74], ["Br", "4e", 0.5, 0.2455, 0.4073]], "relaxed_in": "r²SCAN+rVV10", "starting_structure": "a calculated one, made by putting other elements into a structure from the Materials Project or the Crystallography Open Database and relaxing it with the learned potential PET-OMat"}, "ground_state": {"method": "r²SCAN+rVV10", "program": "dft", "energy_above_hull_meV_per_atom": 14, "band_gap_eV": 4.22, "magnetic_order": "none"}, "run_times": {"this_property": ["HSE06 single point with band energies (12 atoms, 32 k-points, bands at 3 k-points): 12 s on 16 vCPUs (Intel Xeon).", "r²SCAN+SOC single point with band energies (12 atoms, 32 k-points, with a search for the band edges over many further k-points): 21 s on 16 vCPUs (Intel Xeon).", "HSE06+SOC single point with band energies (12 atoms, 32 k-points, bands at 2 k-points): 3.4 min on 16 vCPUs (Intel Xeon).", "r²SCAN single point, 2 runs (12 atoms): 12 s (40 k-points) and 27 s (150 k-points) on 4 vCPUs (Intel Xeon).", "r²SCAN single point with band energies, 2 runs (12 atoms, 40 k-points): 21 s (bands at 27 k-points) and 32 s (bands at 66 k-points) on 4 vCPUs (Intel Xeon).", "Together these used 69 vCPU-minutes."]}}